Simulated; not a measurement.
{"formula": "CaMg(AsO4)F", "space_group": "C2/c", "property": "point defect", "of": {"defect": "N on O's site", "site": ["O", "8f", 0.1133, 0.2151, 0.6203]}, "method": {"name": "HSE06 supercell at one k-point, with the atoms held where r²SCAN left them after a search in PBEsol, and corrected for its size", "program": "VASP 6.6.1, with our DFT code for the band gap and the permittivities, and pydefect 0.10.1 for the correction", "known_error": "Only two deep acceptors' levels were checked, which were 0.06 and 0.13 eV deeper than measured."}, "notes": ["Charges from +1 to −1 were calculated, in a supercell of 80 atoms whose images lie 10.0 Å apart. There, at one mean-value k-point, away from Γ, VASP relaxed nine defect structures with PBEsol, and then, with r²SCAN, the best at each charge that the defect held. A relaxation stops, often at its first step in the second functional, once it is predicted to gain under 4 meV more in the first or 8 meV in the second, and that gain is counted. One that runs out of steps may have up to 50 meV left. The size correction (after Kumagai and Oba) uses a static permittivity of 7.9 to 15.1 by axis. Of two sites it is on the one that is lowest at a charge of −1, by 0.02 eV in PBEsol. Its other charges were started only there, and on another site its levels may differ.", "Each charge's spin was chosen in PBEsol, at a k-point that splits degenerate levels, so a higher one may be the true one. Only the nearest neighbours are listed, so longer bonds may be left out.", "The remaining notes are on the crystal's structure and ground state.", "The gap in r²SCAN is typically 20 to 30% too narrow, by our tests."], "caution": "Some of these results are doubtful; see the notes after them.", "structure": {"cell": {"a": 6.698, "b": 8.944, "c": 7.066, "beta": 113.42}, "sites": [["Ca", "4e", 0, 0.3322, 0.25], ["Mg", "4a", 0, 0, 0], ["As", "4e", 0, 0.6787, 0.25], ["O", "8f", 0.1133, 0.2151, 0.6203], ["O", "8f", 0.179, 0.438, 0.9231], ["F", "4e", 0, 0.0818, 0.25]], "relaxed_in": "r²SCAN", "starting_structure": "a measured one from the Crystallography Open Database"}, "values": {"host_band_gap_eV": 6.32, "stable_charges": [1, 0, -1], "transition_levels": [{"charges": "+1/0", "above_valence_band_eV": 1.62, "below_conduction_band_eV": 4.7}, {"charges": "0/-1", "above_valence_band_eV": 2.9, "below_conduction_band_eV": 3.42}]}, "ground_state": {"method": "r²SCAN", "program": "our DFT code", "energy_above_hull_meV_per_atom": 0, "magnetic_order": "none"}, "notes_on_the_results": {"notes": ["VASP then ran HSE06 on three of the defect's structures and on the perfect cell, with the atoms held. Those are the states that were stable in r²SCAN or might become so, and the hybrid hasn't tested any other charge. The valence-band top is the perfect cell's highest level, moved by r²SCAN's step from its k-point to the true top, and the gap of 6.3 eV is HSE06's by our DFT code.", "As the Fermi level rises through the gap, the defect's charge goes from +1 to 0, then −1. (+1/0) lies 1.62 eV above the valence-band top and 4.70 eV below the conduction-band bottom. (0/−1) lies 2.90 eV above the valence-band top and 3.42 eV below the conduction-band bottom.", "Counting from the valence-band top, the study from r²SCAN's energies, in the same gap, has (+1/0) at 1.65 eV; (0/−1) at 2.91 eV.", "At a charge of −1, it has 1 As at 1.69 Å, 1 Mg at 2.07 Å and 2 Ca at 2.32 to 2.40 Å, where O had 1 As at 1.69 Å, 1 Mg at 2.12 Å and 1 Ca at 2.42 Å. At a charge of 0, with one unpaired electron and 85% of the atoms' spin on one N, it has 1 As at 1.77 Å, 1 Mg at 2.13 Å and 1 Ca at 2.41 Å, where O had 1 As at 1.69 Å, 1 Mg at 2.12 Å and 1 Ca at 2.42 Å. At a charge of +1, with two unpaired electrons and 83% of the atoms' spin on one N, it has 1 As at 1.84 Å, 1 Mg at 2.27 Å and 1 Ca at 2.63 Å, where O had 1 As at 1.69 Å, 1 Mg at 2.12 Å and 1 Ca at 2.42 Å.", "HSE06 often makes so wide a gap too narrow, by a few tenths of an eV or, in the widest, by over 2 eV, so levels may lie further from one edge or both than is given, and one just inside the true gap may be missed."]}, "run_times": {"this_property": ["Our DFT code, r²SCAN single point (16 atoms, 48 k-points): 9 s on 4 vCPUs (AMD EPYC).", "Our DFT code, HSE06 single point (16 atoms, 30 k-points): 32 s on 16 vCPUs (AMD EPYC).", "Our DFT code, r²SCAN single point with band energies (16 atoms, 120 k-points, bands at 4 k-points): 16 s on 4 vCPUs (AMD EPYC).", "Our DFT code, r²SCAN DFPT Γ-point phonons, permittivity and Born charges with their ground state (16 atoms, 48 k-points, further k-points of its own for the field's response): 23 s on 16 vCPUs (AMD EPYC).", "pydefect, finite-size charge corrections, 11 runs: 2 to 3 s each on 4 vCPUs, summing to 26 s.", "Its runs, timed or not, include those on the perfect crystal, and the semilocal search for the defect's structures."]}}